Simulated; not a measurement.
{"formula": "Cu2(NO3)4·5H2O", "space_group": "C2/c", "property": "relaxed structure and formation energy", "method": {"name": "r²SCAN+rVV10", "program": "dft", "known_error": "On molecular and organic crystals with hydrogen in our tests, none with a Hubbard U, it put 14 formation energies 0.1 eV per atom below their measured enthalpies, and made volumes 5% too small, on average. Its competing phases and elements may have used any of our builds. Put on one zero, their energies agreed within 0.13 meV per atom in nine of ten, but about one magnetic run in fifty ended in another state."}, "notes": ["A learned potential took the relaxation's first steps, and DFT finished it. No distortion of lower symmetry was looked for, except any that an order of spins or orbitals brings, so the crystal may be unstable against one.", "The hull is built from a list of measured and predicted phases of these elements, in the same method. Most of those were relaxed by a learned potential and then loosely by DFT, which in a few left the potential's cell as it was.", "In our tests the cohesive energies of 22 transition metals missed by 0.4 eV per atom on average, and a compound carries its elements' errors in proportion.", "The formation energy leaves out zero-point energy, which matters with so much hydrogen.", "A label such as N1 counts that element's sites, in the structure's order.", "The formation energy is relative to fcc Cu, N₂ molecules, H₂ molecules and O₂ molecules.", "Our list of phases has no other structure of this formula, so none was compared.", "Without a U, the gap in r²SCAN+rVV10 of a compound with moments on an open d shell can be several times too narrow.", "r²SCAN+rVV10 can choose the wrong magnetic order, or give one to a crystal that really has none."], "caution": "Some of these results are doubtful; see the notes after them.", "structure": {"cell": {"a": 21.932, "b": 4.873, "c": 15.519, "beta": 133.59}, "sites": [["Cu", "8f", 0.1236, 0.0142, 0.0101], ["N", "8f", 0.0964, 0.4236, 0.5875], ["N", "8f", 0.1699, 0.0279, 0.3877], ["H", "8f", -0.0002, 0.2216, 0.8229], ["H", "8f", 0.031, 0.0595, 0.6241], ["H", "8f", 0.0494, 0.4139, 0.2972], ["H", "8f", 0.2258, 0.3799, 0.8397], ["H", "8f", 0.2331, 0.3001, 0.3331], ["O", "4e", 0, 0.5316, 0.25], ["O", "8f", 0.0057, 0.046, 0.861], ["O", "8f", 0.0755, 0.4386, 0.1292], ["O", "8f", 0.088, 0.1585, 0.5837], ["O", "8f", 0.1257, 0.4814, 0.048], ["O", "8f", 0.1575, 0.2685, 0.3978], ["O", "8f", 0.1569, 0.166, 0.9288], ["O", "8f", 0.1954, 0.0313, 0.8392], ["O", "8f", 0.242, 0.0227, 0.6587]], "relaxed_in": "r²SCAN+rVV10", "before_relaxation": {"source": "a calculated one from the Materials Project", "space_group": "C2/c", "cell": {"a": 22.488, "b": 5.036, "c": 16.224, "beta": 131.77}, "sites": [["Cu", "8f", 0.1248, 0.0105, 0.0109], ["N", "8f", 0.0983, 0.4204, 0.5864], ["N", "8f", 0.1681, 0.0273, 0.3891], ["H", "8f", 0.0036, 0.2052, 0.8296], ["H", "8f", 0.0254, 0.0549, 0.6152], ["H", "8f", 0.0471, 0.4452, 0.2944], ["H", "8f", 0.23, 0.378, 0.8504], ["H", "8f", 0.2356, 0.3117, 0.3369], ["O", "4e", 0, 0.5614, 0.25], ["O", "8f", 0.0117, 0.042, 0.8717], ["O", "8f", 0.0767, 0.4478, 0.1268], ["O", "8f", 0.0899, 0.1602, 0.5823], ["O", "8f", 0.1278, 0.4839, 0.049], ["O", "8f", 0.1542, 0.2624, 0.3973], ["O", "8f", 0.1577, 0.1626, 0.9327], ["O", "8f", 0.1924, 0.0334, 0.8407], ["O", "8f", 0.2388, 0.015, 0.6504]]}}, "values": {"formation_energy_eV_per_atom": -0.741, "energy_above_hull_meV_per_atom": 0, "cohesive_energy_eV_per_atom": 3.75, "band_gap_eV": 1.61, "gap_is_direct": true, "least_direct_gap_eV": 1.61, "density_g_per_cm3": 2.57, "volume_Å3_per_atom": 9.1, "magnetic_order": "antiferromagnetic", "kind_of_order_is_decided_in_this_method": false, "net_moment_μB_per_formula_unit": 0.0, "dimensions_of_bonding": 1, "is_polar": false, "nearest_neighbours_Å": {"H–O": 0.97, "N–O": 1.22, "Cu–O": 1.95}, "neighbours": {"Cu": "7 O (4 at 1.95 to 1.99, 1 at 2.34 and 2 at 2.66 to 2.70 Å)", "N1 and N2": "3 O at 1.22 to 1.30 Å", "H1": "1 O at 1.00 Å, facing 1 O at 1.65 Å (O–H···O 166°)", "H2, H3, H4 and H5": "1 O at 0.97 to 0.98 Å, facing 1 O at 1.81 to 1.86 Å (O–H···O 156 to 172°)", "O1": "2 H at 0.97 Å (108° apart)", "O2 and O9": "2 H at 0.98 to 1.00 Å (107° apart) and 1 Cu at 1.95 to 1.96 Å", "O3 and O8": "1 N at 1.22 to 1.24 Å", "O4 and O7": "1 N at 1.28 to 1.30 Å and 1 Cu at 1.96 to 1.99 Å (N–O–Cu 110 to 111°)", "O5": "1 N at 1.24 Å and 2 Cu at 2.34 and 2.66 Å", "O6": "1 N at 1.24 Å and 1 Cu at 2.70 Å (N–O–Cu 77°)"}, "shortest_distances_of_other_pairs_Å": {"Cu–N": 2.71}, "lowest_mixture_of_other_formulas": [{"formula": "Cu(NO3)2·6H2O", "space_group": "P-1", "share_of_atoms": 0.682, "formation_energy_eV_per_atom": -0.868, "structure_is_from": "the Materials Project"}, {"formula": "Cu(NO3)2", "space_group": "Pmn2_1", "share_of_atoms": 0.318, "formation_energy_eV_per_atom": -0.413, "structure_is_from": "the Materials Project"}], "energy_above_that_mixture_meV_per_atom": -18}, "measured": ["Measured on Cu(NO3)2(H2O)2.5 (alloy, C2/c): density 2.35 g/cm³ (single crystal, direct density measurement).", "Measured on Cu(NO3)2(H2O)2.5 (alloy, C2/c): density 2.38 g/cm³ (single crystal, X-ray density, X-ray diffraction)."], "notes_on_the_results": {"notes": ["The lowest orders that were compared lie within 1 meV per magnetic atom of each other, so in this method the crystal would order only below about 10 K, if at all, unless other pairs of spins couple more strongly.", "Through its 7 O, Cu shares edges with 2 N, and corners with 2 Cu and 1 N. Through its 3 O, N1 shares an edge with 1 Cu, and a corner with 1 Cu. Through its 3 O, N2 shares an edge with 1 Cu.", "The strongest bonds, judged by their lengths, form chains and separate H₂O groups, and the shortest contact between those is H–O at 1.65 Å. Between atoms other than H it is O–O at 2.63 Å.", "The relaxed crystal is itself among the listed phases, one from the Materials Project, and the Materials Project or the COD lists a sample in its space group.", "The magnetic order is undecided, since the lowest states are too close to rank with confidence.", "The band gap is direct, at the zone-boundary point k = (0.5, 0.5, 0). Here k is in the reciprocal axes of the conventional cell."]}, "run_times": {"relaxation_and_ground_state": ["The learned potential PET-MAD, first guess at the structure, which DFT may not use (66 atoms): 33 s on 4 vCPUs (AMD EPYC).", "r²SCAN+rVV10 single point, 21 runs: from 10 s (66 atoms, 20 k-points, light settings) to 48 s (132 atoms, 24 k-points, spin-polarised, light settings) on 16 vCPUs (AMD EPYC), summing to 8.9 min.", "r²SCAN+rVV10 relaxation, 6 runs (66 atoms, spin-polarised): from 37 s (20 k-points, 2 steps) to 2.3 min (81 k-points, 2 steps) on 16 vCPUs (AMD EPYC), summing to 7.5 min.", "r²SCAN+rVV10 single point with band energies, 2 runs (66 atoms, 81 k-points, spin-polarised): 84 s (bands at 36 k-points) and 87 s (bands at 21 k-points) on 16 vCPUs (AMD EPYC).", "Together these used 5.2 vCPU-hours."]}}